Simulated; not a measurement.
{"formula": "CdP2", "space_group": "I4_122", "property": "point defect", "of": {"defect": "Se on P's site"}, "method": {"name": "r²SCAN supercell at one k-point, searched from several starting structures in PBEsol, corrected for its size, and set against HSE06's band edges", "program": "VASP 6.6.1, with our DFT code for the band edges and the permittivity, and pydefect 0.10.1 for the correction"}, "notes": ["Charges from +1 to −1 were calculated, in a supercell of 48 atoms whose images lie 11.0 Å apart. There, at one mean-value k-point, away from Γ, VASP relaxed eleven defect structures with PBEsol, and then, with r²SCAN, the best at each charge that the defect held. A relaxation stops, often at its first step in the second functional, once it is predicted to gain under 4 meV more in the first or 8 meV in the second, and that gain is counted. One that runs out of steps may have up to 50 meV left. The size correction (after Kumagai and Oba) uses a static permittivity of 12.7 to 14.9 by axis.", "Only the nearest neighbours are listed, so longer bonds may be left out."], "values": {"host_band_gap_eV": 1.37, "stable_charges": [1, 0], "transition_levels": [{"charges": "+1/0", "above_valence_band_eV": 1.35, "below_conduction_band_eV": 0.02, "kind": "shallow donor"}], "formation_energy_with_fermi_level_at_valence_band_top_eV": {"+1": 0.57, "0": 1.91, "-1": 3.7}, "formation_energy_with_fermi_level_in_mid_gap_eV": 1.25, "growth_for_these_energies": {"favours_the_defect": "most", "chemical_potentials_from_elements_at_0_K_eV": {"Se": -1.14, "P": -0.08}, "in_equilibrium_with": ["solid CdP₄ from the Materials Project", "solid CdSe from the Materials Project"]}}, "structure": {"cell": {"a": 7.75, "c": 4.481}, "sites": [["Cd", "4a", 0, 0, 0], ["P", "8f", 0.4234, 0.25, 0.125]], "relaxed_in": "r²SCAN", "starting_structure": "a calculated one from the Alexandria database"}, "ground_state": {"method": "r²SCAN", "program": "our DFT code", "energy_above_hull_meV_per_atom": 20, "magnetic_order": "none"}, "notes_on_the_results": {"notes": ["Aligned by the mean electrostatic potential, HSE06's valence-band top lies 0.26 eV below r²SCAN's, and its conduction-band bottom 0.12 eV above r²SCAN's, whose gap is 0.99 eV with the supercell's settings. Unless it is said below, a deep level stays put while those edges move, so its depth changes by that edge's shift.", "The level (+1/0) is shallow: no deeper state of its electron was found by a search that began in PBEsol, and a hydrogen-like model with a calculated band mass of 0.31 free-electron masses binds it by roughly 0.024 eV. No negative state was found to be stable in the gap (though the crossing (+1/−1) lies only 0.20 eV inside the conduction band).", "At a charge of +1, it has 2 P at 2.32 Å, where P had 2 P at 2.21 Å and 2 Cd at 2.63 Å (of which 2 Cd are now 2.89 Å away).", "At a charge of −1 it or the atoms near it can rearrange, but the best such structure that was found misses being stable by 0.42 eV where it comes nearest: it has 1 P at 2.29 Å and 2 Cd at 2.74 Å, where P had 2 P at 2.21 Å and 2 Cd at 2.63 Å (of which 1 P is now 3.37 Å away), and lies 0.4 Å off the site, and one P atom has moved 0.8 Å away from the defect's site.", "The remaining notes are on the crystal's structure and ground state.", "The crystal lies 20 meV per atom above another structure of this formula, one from the Materials Project in space group P4_12_12.", "At its size, the gap in r²SCAN is typically 20 to 40% too narrow, by our tests, and can be under half the real one."], "on_the_method": {"known_error": "Twenty donors' levels were 0.15 eV from measured ones on average, but the seven deeper than 0.1 eV were 0.4 off and the worst 1.4; formation energies were 0.5 eV off for Schottky and Frenkel pairs, nearly all in halides, and a like calculation of neutral oxygen vacancies was 0.8 eV off."}}, "run_times": {"this_property": ["Our DFT code, r²SCAN single point (6 atoms, 81 k-points): 5 s on 4 vCPUs (AMD EPYC).", "Our DFT code, HSE06 single point with band energies (6 atoms, 6×6×6 k-mesh, bands at 1 k-point): 45 s on 16 vCPUs (AMD EPYC).", "Our DFT code, r²SCAN single point with band energies (6 atoms, 192 k-points, bands at 4 k-points): 8 s on 4 vCPUs (AMD EPYC).", "Our DFT code, r²SCAN DFPT Γ-point phonons, permittivity and Born charges with their ground state (6 atoms, 108 k-points, 9×9×9 k-mesh for the density and further k-points of its own for the field's response): 92 s on 4 vCPUs (AMD EPYC).", "pydefect, finite-size charge corrections, 10 runs: 2 to 3 s each on 4 vCPUs (AMD EPYC), summing to 24 s.", "Its runs, timed or not, include those on the perfect crystal, and any on an element, but not those behind its hull of competing phases."]}}